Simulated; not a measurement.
{"formula": "Sr2MnCu3Ge4", "space_group": "P-4m2", "property": "magnetic ground state among collinear orders", "method": {"name": "r²SCAN", "program": "dft", "known_error": "On metals of V to Ni other than oxides and halides in our tests, it told rightly whether a magnet has a net moment or is an antiferromagnet in 82 of 96, made strong magnets' net moments 14% too large on average, and gave moments to 13 of 22 that have no magnetic order. Its competing phases and elements may have used any of our builds. Put on one zero, their energies agreed within 0.13 meV per atom in nine of ten, but about one magnetic run in fifty ended in another state."}, "notes": ["The moments are spins alone, and a site's is that within a sphere whose radius is about 0.4 of its atom's shortest bond.", "A label such as Cu1 counts that element's sites, in the structure's order.", "Plain r²SCAN's moments in the antiferromagnetic metals that we tested were about right where the measured ones are large, but 1 to 2 μB too high where those are about 2 μB or less. Plain r²SCAN also gives moments, small or large, to many metals that have no magnetic order."], "caution": "Some of these results are doubtful; see the notes after them.", "structure": {"cell": {"a": 4.261, "c": 10.403}, "sites": [["Sr", "2g", 0, 0.5, 0.2528], ["Mn", "1a", 0, 0, 0], ["Cu", "1b", 0.5, 0.5, 0], ["Cu", "2g", 0, 0.5, 0.6275], ["Ge", "1c", 0.5, 0.5, 0.5], ["Ge", "1d", 0, 0, 0.5], ["Ge", "2g", 0, 0.5, 0.8696]], "relaxed_in": "r²SCAN", "starting_structure": "a calculated one from the Alexandria database"}, "values": {"magnetic_order": "antiferromagnetic", "kind_of_order_is_decided_in_this_method": true, "net_moment_μB_per_formula_unit": 0.0, "site_moments_μB": {"Mn": [3.68, -3.68], "Cu1": [0.05, -0.05], "Ge3": [0.13, -0.13]}, "list_of_orders": [{"order": "spins opposed in none of the Mn–Mn pairs at 4.25 Å and half at 10.42 Å", "energy_meV_per_magnetic_atom": -5.0}, {"order": "the ground state's order (spins opposed in none of the Mn–Mn pairs at 4.25 Å and all at 10.42 Å)", "energy_meV_per_magnetic_atom": -4.4}, {"order": "parallel spins", "energy_meV_per_magnetic_atom": 0}, {"order": "spins opposed in 1/4 of the Mn–Mn pairs at 4.25 Å and none at 10.42 Å", "energy_meV_per_magnetic_atom": 45}, {"order": "spins opposed in all of the Mn–Mn pairs at 4.25 Å and none at 10.42 Å", "energy_meV_per_magnetic_atom": 195}]}, "ground_state": {"method": "r²SCAN", "program": "dft", "energy_above_hull_meV_per_atom": 39}, "notes_on_the_results": {"notes": ["By their coarse meshes of k-points, the list's energies can be several meV off.", "Spins are parallel out to 9.53 Å, and opposed in all of the Mn–Mn pairs at 10.40 Å and in all at 11.24 Å. The spins form alternating (001) layers, 10.4 Å apart.", "This is the lowest state found from eight collinear starts. The list's distances and energies, per Mn, are from rougher runs with fewer k-points, on the structure relaxed from parallel spins. With the two compared states relaxed and with the full k-points, this state lies 26 meV per Mn below parallel spins. The order that is lowest in the list has no final run to set against this one, so the pattern of the opposed spins is in doubt. The list leaves out further states, from +128 up."]}}